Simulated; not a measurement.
{"pair": "P–Sb", "atomic_numbers": [15, 51], "series": ["Short-range repulsion between P and another atom", "Short-range repulsion between Sb and another atom"], "about": "The energy of two neutral atoms as they're pushed together, over that of the separate atoms in the same method. It sets how an ion scatters and slows in plasma etching, sputtering and implantation. Each value is that of the lowest electronic state found with the nuclei at rest. A real collision can be too fast to stay in that state, and can eject electrons, and in a solid the neighbours change the last few eV.", "method": "All-electron calculations in PySCF, spin-unrestricted, with scalar relativity (spin-free X2C), Gaussian nuclei, density fitting and no spin–orbit coupling. The basis is Dyall's uncontracted all-electron triple-zeta one, to which we added even-tempered diffuse functions, and d and f functions in its gaps. It has no counterpoise correction. Of the functionals, r²SCAN is the main one, and only ωB97M-V has a term for dispersion.", "search": "At each distance r²SCAN searched the spins and the numbers of filled σ, π, δ and φ orbitals, in the like double-zeta basis, with real orbitals and the symmetry C2v. It moved one electron at a time, tried the neighbouring distances' configurations and orbitals, and tried opposite spins on the two atoms. The other methods ranked up to twelve of its configurations within 2 eV of its lowest, in that basis. Its own lowest few and each of theirs were then run in the triple-zeta basis, where each method gives its lowest. They all start from r²SCAN's orbitals, so they can miss a state that it puts higher or lacks, as where Hartree–Fock would part the two spins further, or slide into another of the same symmetry. No solution's stability was tested, so one may be a saddle point, and too high. For each free atom, up to eight within 2 eV were run in every method. A d-block atom was also run from every high-spin filling of its s and d orbitals, and of their hybrids. Under about 100 eV, Hartree–Fock then made a like search of its own for the pair, and gives the lower of its two results. MP2 and CCSD(T) weren't run on that search's states.", "correlated_methods": "CCSD(T) is unrestricted MP2 in the triple-zeta basis, plus the difference between CCSD(T) and MP2 in the double-zeta one, without its highest empty orbitals. For the pair it's the lowest over the configurations that are lowest in r²SCAN, ωB97M-V or MP2. A run with an amplitude over 0.6 has broken down, and isn't counted, for the pair or for an atom. CCSD(T) also needs the same Hartree–Fock determinant in both bases. So under 100 eV it isn't given where a jump in the difference between their MP2 correlation energies suggests otherwise, as at about 0.2% of points. MP2 and CCSD(T) correlate the outer 36 of the 66 electrons, and are given only at distances where a gap still lies between those and the rest. In MP2 tests of four heavy pairs that freeze shallow shells, that raised the repulsion by up to 4% at 20 to 110 eV, and by up to 16% at a few eV.", "formulas": "ZBL, Kr–C and Molière aren't calculations of this pair. They're the general screened Coulomb formulas that simulators of sputtering and implantation use, with the last two on Firsov's screening length, as in SDTrimSP's manual (Mutzke et al., report IPP 2019-02).", "numerical_checks": "A sample of 89 pairs was searched again, about twice as widely. Atoms with open d shells are the hardest to search, and there is one such atom in 39 of those pairs, and two in 14. Of the sample's 1845 distances, the second search was over 0.05 eV lower at 5 (at worst by 0.08 eV, for Mg–La at 2.2 Å, or 4% of its energy of 2.11 eV), and the first at 4 (at worst by 0.12 eV, for Br–Zr at 2 Å, or 7.1% of its energy of -1.67 eV). At 24 test geometries of 12 pairs, a much finer grid, exact integrals on the same density, and dropping fewer nearly dependent functions each moved r²SCAN's repulsion by at most 0.004 eV, and at most 0.7%.", "lab_check": "This sort of pair hasn't been checked against measurements, which we have only for pairs of noble gases. Pairs of noble gases missed our check against 26 curves of 14 pairs, which were fitted to the scattering of fast beams between 1954 and 1974, and mostly come from one review (Leonas, Sov. Phys. Usp. 15, 266 (1973)). At the middles of those curves, from 0.4 to 78 eV, r²SCAN's closest approach is off by a mean 5.4% (the mark was 5%, the signed mean is +3.7% and the worst 13%), CCSD(T)'s by 5.4% and the ZBL formula's by 9.7%. In its changes between pairs, of a mean 0.61 Å, r²SCAN is off by 21% (the mark was a third), with the right sign in 219 of the 222 over 0.1 Å.", "doubts": ["Some of these results are doubtful; see the notes after them."], "free_atoms_in_r²SCAN": {"P": {"spin": 3, "highest_filled_level_eV": -6.68}, "Sb": {"spin": 3, "highest_filled_level_eV": -5.83}}, "energies_eV": [{"distance_Å": 0.25, "r²SCAN": 8124.8, "LDA": 8103.7, "PBE0": 8121.3, "ωB97M-V": 8125.6, "Hartree–Fock": 8141.1, "MP2": 8128.8, "CCSD(T)": 8130.9, "ZBL": 8187.0, "Kr–C": 8012.9, "Molière": 7999.9}, {"distance_Å": 0.3, "r²SCAN": 5422.9, "LDA": 5404.0, "PBE0": 5420.1, "ωB97M-V": 5423.8, "Hartree–Fock": 5439.6, "MP2": 5427.4, "CCSD(T)": 5429.4, "ZBL": 5324.4, "Kr–C": 5244.1, "Molière": 5415.4}, {"distance_Å": 0.35, "r²SCAN": 3745.2, "LDA": 3729.0, "PBE0": 3742.8, "ωB97M-V": 3745.9, "Hartree–Fock": 3760.1, "MP2": 3748.5, "CCSD(T)": 3750.1, "ZBL": 3613.2, "Kr–C": 3573.4, "Molière": 3836.9}, {"distance_Å": 0.4, "r²SCAN": 2633.9, "LDA": 2620.8, "PBE0": 2632.3, "ωB97M-V": 2634.9, "Hartree–Fock": 2644.9, "MP2": 2636.0, "CCSD(T)": 2636.5, "ZBL": 2534.8, "Kr–C": 2511.2, "Molière": 2807.3}, {"distance_Å": 0.45, "r²SCAN": 1904.8, "LDA": 1893.5, "PBE0": 1903.3, "ωB97M-V": 1905.5, "Hartree–Fock": 1915.5, "MP2": 1906.1, "CCSD(T)": 1907.4, "ZBL": 1826.6, "Kr–C": 1808.8, "Molière": 2102.4}, {"distance_Å": 0.5, "r²SCAN": 1416.3, "LDA": 1406.0, "PBE0": 1415.1, "ωB97M-V": 1417.0, "Hartree–Fock": 1425.9, "MP2": 1417.4, "CCSD(T)": 1418.6, "ZBL": 1345.4, "Kr–C": 1329.8, "Molière": 1601.8}, {"distance_Å": 0.6, "r²SCAN": 839.2, "LDA": 830.6, "PBE0": 837.9, "ωB97M-V": 839.0, "Hartree–Fock": 847.5, "MP2": 839.3, "CCSD(T)": 840.3, "ZBL": 768.6, "Kr–C": 755.2, "Molière": 964.2}, {"distance_Å": 0.7, "r²SCAN": 508.8, "LDA": 501.8, "PBE0": 507.8, "ωB97M-V": 508.6, "Hartree–Fock": 515.8, "MP2": 508.5, "CCSD(T)": 509.5, "ZBL": 462.6, "Kr–C": 451.6, "Molière": 600.0}, {"distance_Å": 0.8, "r²SCAN": 308.8, "LDA": 303.5, "PBE0": 308.2, "ωB97M-V": 308.6, "Hartree–Fock": 314.1, "MP2": 308.2, "CCSD(T)": 309.0, "ZBL": 289.4, "Kr–C": 280.8, "Molière": 381.9}, {"distance_Å": 0.9, "r²SCAN": 193.2, "LDA": 189.1, "PBE0": 192.8, "ωB97M-V": 193.0, "Hartree–Fock": 197.6, "MP2": 192.5, "CCSD(T)": 193.2, "ZBL": 186.5, "Kr–C": 179.8, "Molière": 247.1}, {"distance_Å": 1.0, "r²SCAN": 125.3, "LDA": 121.9, "PBE0": 125.0, "ωB97M-V": 125.1, "Hartree–Fock": 129.2, "MP2": 124.6, "CCSD(T)": 125.2, "ZBL": 123.2, "Kr–C": 117.7, "Molière": 162.0}, {"distance_Å": 1.1, "r²SCAN": 83.33, "LDA": 80.36, "PBE0": 83.12, "ωB97M-V": 83.06, "Hartree–Fock": 86.99, "MP2": 82.78, "CCSD(T)": 83.29, "ZBL": 83.09, "Kr–C": 78.46, "Molière": 107.2}, {"distance_Å": 1.2, "r²SCAN": 55.87, "LDA": 53.2, "PBE0": 55.67, "ωB97M-V": 55.55, "Hartree–Fock": 59.38, "MP2": 55.4, "CCSD(T)": 55.88, "ZBL": 57.06, "Kr–C": 52.99, "Molière": 71.6}, {"distance_Å": 1.3, "r²SCAN": 36.98, "LDA": 34.53, "PBE0": 36.78, "ωB97M-V": 36.6, "Hartree–Fock": 40.36, "MP2": 36.58, "CCSD(T)": 37.02, "ZBL": 39.84, "Kr–C": 36.17, "Molière": 48.13}, {"distance_Å": 1.4, "r²SCAN": 23.61, "LDA": 21.36, "PBE0": 23.42, "ωB97M-V": 23.21, "Hartree–Fock": 26.86, "MP2": 23.27, "CCSD(T)": 23.67, "ZBL": 28.23, "Kr–C": 24.9, "Molière": 32.55}, {"distance_Å": 1.5, "r²SCAN": 14.13, "LDA": 12.07, "PBE0": 13.96, "ωB97M-V": 13.72, "Hartree–Fock": 17.26, "MP2": 13.86, "CCSD(T)": 14.21, "ZBL": 20.29, "Kr–C": 17.26, "Molière": 22.13}, {"distance_Å": 1.6, "r²SCAN": 7.507, "LDA": 5.626, "PBE0": 7.367, "ωB97M-V": 7.133, "Hartree–Fock": 10.55, "MP2": 7.312, "CCSD(T)": 7.607, "ZBL": 14.77, "Kr–C": 12.03, "Molière": 15.11}, {"distance_Å": 1.8, "r²SCAN": 0.049, "LDA": -1.571, "PBE0": -0.019, "ωB97M-V": -0.219, "Hartree–Fock": 3.038, "MP2": -0.008, "CCSD(T)": 0.19, "ZBL": 8.094, "Kr–C": 5.924, "Molière": 7.125}, {"distance_Å": 2.0, "r²SCAN": -2.847, "LDA": -4.331, "PBE0": -2.85, "ωB97M-V": -2.975, "Hartree–Fock": 0.171, "MP2": -2.844, "CCSD(T)": -2.703, "ZBL": 4.613, "Kr–C": 2.959, "Molière": 3.402}, {"distance_Å": 2.2, "r²SCAN": -3.483, "LDA": -4.918, "PBE0": -3.423, "ωB97M-V": -3.442, "Hartree–Fock": -0.783, "MP2": -3.532, "CCSD(T)": -3.387, "ZBL": 2.714, "Kr–C": 1.494, "Molière": 1.64}], "closest_approach": {"about": "The turning point of a head-on collision with that energy in the centre-of-mass frame, by interpolating each method's energies.", "values": [{"energy_eV": 1, "distance_Å": {"r²SCAN": 1.761, "LDA": 1.706, "PBE0": 1.758, "ωB97M-V": 1.75, "Hartree–Fock": 1.917, "MP2": 1.758, "CCSD(T)": 1.766, "ZBL": 2.603, "Kr–C": 2.319, "Molière": 2.337}, "formulas'_errors_in_%_of_r²SCAN's_distance": {"ZBL": 47.8, "Kr–C": 31.7, "Molière": 32.7}, "of_the_methods_but_Hartree–Fock": {"spread_in_%_of_r²SCAN's_distance": 3.4, "against_ZBL": "all stop the atoms closer together"}}, {"energy_eV": 3, "distance_Å": {"r²SCAN": 1.698, "LDA": 1.655, "PBE0": 1.695, "ωB97M-V": 1.689, "Hartree–Fock": 1.802, "MP2": 1.695, "CCSD(T)": 1.702, "ZBL": 2.161, "Kr–C": 1.996, "Molière": 2.034}, "formulas'_errors_in_%_of_r²SCAN's_distance": {"ZBL": 27.3, "Kr–C": 17.5, "Molière": 19.8}, "of_the_methods_but_Hartree–Fock": {"spread_in_%_of_r²SCAN's_distance": 2.8, "against_ZBL": "all stop the atoms closer together"}}, {"energy_eV": 10, "distance_Å": {"r²SCAN": 1.558, "LDA": 1.528, "PBE0": 1.555, "ωB97M-V": 1.552, "Hartree–Fock": 1.61, "MP2": 1.554, "CCSD(T)": 1.559, "ZBL": 1.728, "Kr–C": 1.652, "Molière": 1.709}, "formulas'_errors_in_%_of_r²SCAN's_distance": {"ZBL": 10.9, "Kr–C": 6.0, "Molière": 9.7}, "of_the_methods_but_Hartree–Fock": {"spread_in_%_of_r²SCAN's_distance": 2.0, "against_ZBL": "all stop the atoms closer together"}}, {"energy_eV": 30, "distance_Å": {"r²SCAN": 1.348, "LDA": 1.331, "PBE0": 1.346, "ωB97M-V": 1.345, "Hartree–Fock": 1.374, "MP2": 1.345, "CCSD(T)": 1.348, "ZBL": 1.382, "Kr–C": 1.35, "Molière": 1.421}, "formulas'_errors_in_%_of_r²SCAN's_distance": {"ZBL": 2.5, "Kr–C": 0.1, "Molière": 5.4}, "of_the_methods_but_Hartree–Fock": {"spread_in_%_of_r²SCAN's_distance": 1.3, "against_ZBL": "all stop the atoms closer together"}}, {"energy_eV": 100, "distance_Å": {"r²SCAN": 1.055, "LDA": 1.047, "PBE0": 1.054, "ωB97M-V": 1.054, "Hartree–Fock": 1.064, "MP2": 1.053, "CCSD(T)": 1.055, "ZBL": 1.052, "Kr–C": 1.04, "Molière": 1.117}, "formulas'_errors_in_%_of_r²SCAN's_distance": {"ZBL": -0.2, "Kr–C": -1.4, "Molière": 5.9}, "of_the_methods_but_Hartree–Fock": {"spread_in_%_of_r²SCAN's_distance": 0.7, "against_ZBL": "they disagree on the sign"}}, {"energy_eV": 300, "distance_Å": {"r²SCAN": 0.806, "LDA": 0.802, "PBE0": 0.806, "ωB97M-V": 0.806, "Hartree–Fock": 0.81, "MP2": 0.806, "CCSD(T)": 0.806, "ZBL": 0.792, "Kr–C": 0.786, "Molière": 0.855}, "formulas'_errors_in_%_of_r²SCAN's_distance": {"ZBL": -1.7, "Kr–C": -2.5, "Molière": 6.1}, "of_the_methods_but_Hartree–Fock": {"spread_in_%_of_r²SCAN's_distance": 0.5, "against_ZBL": "all stop the atoms farther apart"}}, {"energy_eV": 1000, "distance_Å": {"r²SCAN": 0.565, "LDA": 0.564, "PBE0": 0.565, "ωB97M-V": 0.565, "Hartree–Fock": 0.567, "MP2": 0.566, "CCSD(T)": 0.566, "ZBL": 0.552, "Kr–C": 0.549, "Molière": 0.593}, "formulas'_errors_in_%_of_r²SCAN's_distance": {"ZBL": -2.5, "Kr–C": -2.9, "Molière": 4.8}, "of_the_methods_but_Hartree–Fock": {"spread_in_%_of_r²SCAN's_distance": 0.4, "against_ZBL": "all stop the atoms farther apart"}}, {"energy_eV": 3000, "distance_Å": {"r²SCAN": 0.3811, "LDA": 0.3804, "PBE0": 0.381, "ωB97M-V": 0.3811, "Hartree–Fock": 0.3817, "MP2": 0.3812, "CCSD(T)": 0.3812, "ZBL": 0.3757, "Kr–C": 0.3743, "Molière": 0.389}, "formulas'_errors_in_%_of_r²SCAN's_distance": {"ZBL": -1.4, "Kr–C": -1.8, "Molière": 2.1}, "of_the_methods_but_Hartree–Fock": {"spread_in_%_of_r²SCAN's_distance": 0.2, "against_ZBL": "all stop the atoms farther apart"}}]}, "momentum_transfer_cross_section": {"about": "The classical scattering integral of 1 − cos θ over the impact area, at that energy in the centre-of-mass frame, by our own quadrature. A calculated curve counts only where it's positive, so the pair's attraction is left out. The nuclear stopping is the energy that the moving atom loses to one at rest, integrated over the impact area, and so is that area times half its loss in a head-on collision. It's for the elements' mean masses, and leaves out electronic stopping.", "values": [{"energy_eV": 100, "area_Å²": {"r²SCAN": 4.17, "LDA": 4.1, "PBE0": 4.17, "ωB97M-V": 4.17, "Hartree–Fock": 4.26, "MP2": 4.16, "CCSD(T)": 4.17, "ZBL": 4.11, "Kr–C": 4.0, "Molière": 4.56}, "formulas'_errors_in_%_of_r²SCAN's_area": {"ZBL": -1.4, "Kr–C": -4.1, "Molière": 9.2}, "nuclear_stopping": {"P on Sb": {"energy_in_the_laboratory_eV": 125, "eV_Å²": {"r²SCAN": 169.0, "ZBL": 167.0}}, "Sb on P": {"energy_in_the_laboratory_eV": 493, "eV_Å²": {"r²SCAN": 665.0, "ZBL": 656.0}}}}, {"energy_eV": 300, "area_Å²": {"r²SCAN": 2.48, "LDA": 2.45, "PBE0": 2.48, "ωB97M-V": 2.48, "Hartree–Fock": 2.5, "MP2": 2.47, "CCSD(T)": 2.48, "ZBL": 2.4, "Kr–C": 2.36, "Molière": 2.78}, "formulas'_errors_in_%_of_r²SCAN's_area": {"ZBL": -3.0, "Kr–C": -4.6, "Molière": 12.1}, "nuclear_stopping": {"P on Sb": {"energy_in_the_laboratory_eV": 376, "eV_Å²": {"r²SCAN": 301.0, "ZBL": 292.0}}, "Sb on P": {"energy_in_the_laboratory_eV": 1479, "eV_Å²": {"r²SCAN": 1190.0, "ZBL": 1150.0}}}}, {"energy_eV": 1000, "area_Å²": {"r²SCAN": 1.29, "LDA": 1.28, "PBE0": 1.29, "ωB97M-V": 1.29, "Hartree–Fock": 1.3, "MP2": 1.29, "CCSD(T)": 1.29, "ZBL": 1.22, "Kr–C": 1.2, "Molière": 1.42}, "formulas'_errors_in_%_of_r²SCAN's_area": {"ZBL": -5.6, "Kr–C": -6.7, "Molière": 10.4}, "nuclear_stopping": {"P on Sb": {"energy_in_the_laboratory_eV": 1254, "eV_Å²": {"r²SCAN": 523.0, "ZBL": 494.0}}, "Sb on P": {"energy_in_the_laboratory_eV": 4931, "eV_Å²": {"r²SCAN": 2060.0, "ZBL": 1940.0}}}}, {"energy_eV": 3000, "area_Å²": {"r²SCAN": 0.615, "LDA": 0.613, "PBE0": 0.615, "ωB97M-V": 0.616, "Hartree–Fock": 0.618, "MP2": 0.616, "CCSD(T)": 0.616, "ZBL": 0.593, "Kr–C": 0.589, "Molière": 0.664}, "formulas'_errors_in_%_of_r²SCAN's_area": {"ZBL": -3.7, "Kr–C": -4.3, "Molière": 7.9}, "nuclear_stopping": {"P on Sb": {"energy_in_the_laboratory_eV": 3763, "eV_Å²": {"r²SCAN": 749.0, "ZBL": 721.0}}, "Sb on P": {"energy_in_the_laboratory_eV": 14793, "eV_Å²": {"r²SCAN": 2940.0, "ZBL": 2840.0}}}}]}, "electronic_states": {"about": "In r²SCAN. The screening is the energy as a share of the bare nuclei's repulsion. The spin is the excess of electrons with one spin over those with the other, or 2S. Where S² is well over S(S + 1), the determinant mixes several spin states, and its spin needn't be the true ground state's. Other methods' spins are given where their lowest configuration's differs. A dipole is positive if the second atom's end is. The next configuration's energy is over the lowest's, and is given only where one that was run lies within 1 eV. It has to differ in its numbers of σ, π, δ or φ electrons, or of doubly filled orbitals.", "values": [{"distance_Å": 0.25, "screening": 0.184, "electrons": "26 σ, 28 π, 12 δ", "spin": 0, "S²": 0.0, "highest_filled_level_eV": -6.02, "dipole_D": 0.29, "starts_tried": 4}, {"distance_Å": 0.3, "screening": 0.148, "electrons": "26 σ, 28 π, 12 δ", "spin": 0, "S²": 0.0, "highest_filled_level_eV": -7.44, "dipole_D": -1.65, "starts_tried": 7}, {"distance_Å": 0.35, "screening": 0.119, "electrons": "26 σ, 28 π, 12 δ", "spin": 0, "S²": 0.0, "highest_filled_level_eV": -3.09, "dipole_D": -2.12, "starts_tried": 16}, {"distance_Å": 0.4, "screening": 0.0956, "electrons": "27 σ, 28 π, 11 δ", "spin": 2, "S²": 2.02, "highest_filled_level_eV": -0.47, "dipole_D": -1.92, "spin_in_other_methods": {"Hartree–Fock": 4}, "next_configuration_eV": 0.62, "starts_tried": 24}, {"distance_Å": 0.45, "screening": 0.0778, "electrons": "28 σ, 29 π, 9 δ", "spin": 2, "S²": 2.05, "highest_filled_level_eV": -2.03, "dipole_D": -2.45, "spin_in_other_methods": {"LDA": 0}, "next_configuration_eV": 0.23, "starts_tried": 22}, {"distance_Å": 0.5, "screening": 0.0643, "electrons": "28 σ, 29 π, 9 δ", "spin": 2, "S²": 2.01, "highest_filled_level_eV": -1.72, "dipole_D": -1.67, "next_configuration_eV": 0.4, "starts_tried": 18}, {"distance_Å": 0.6, "screening": 0.0457, "electrons": "30 σ, 28 π, 8 δ", "spin": 0, "S²": 0.0, "highest_filled_level_eV": -3.23, "dipole_D": 0.0, "next_configuration_eV": 0.52, "starts_tried": 15}, {"distance_Å": 0.7, "screening": 0.0323, "electrons": "30 σ, 28 π, 8 δ", "spin": 0, "S²": 0.0, "highest_filled_level_eV": -3.24, "dipole_D": 3.82, "starts_tried": 10}, {"distance_Å": 0.8, "screening": 0.0224, "electrons": "30 σ, 28 π, 8 δ", "spin": 0, "S²": 0.0, "highest_filled_level_eV": -3.15, "dipole_D": 3.9, "starts_tried": 12}, {"distance_Å": 0.9, "screening": 0.0158, "electrons": "30 σ, 28 π, 8 δ", "spin": 0, "S²": 0.0, "highest_filled_level_eV": -3.34, "dipole_D": 2.99, "starts_tried": 12}, {"distance_Å": 1.0, "screening": 0.0114, "electrons": "30 σ, 28 π, 8 δ", "spin": 0, "S²": 0.0, "highest_filled_level_eV": -3.58, "dipole_D": 2.17, "starts_tried": 8}, {"distance_Å": 1.1, "screening": 0.00832, "electrons": "30 σ, 28 π, 8 δ", "spin": 0, "S²": 0.0, "highest_filled_level_eV": -3.86, "dipole_D": 1.55, "starts_tried": 7}, {"distance_Å": 1.2, "screening": 0.00609, "electrons": "30 σ, 28 π, 8 δ", "spin": 0, "S²": 0.0, "highest_filled_level_eV": -4.2, "dipole_D": 1.1, "starts_tried": 10}, {"distance_Å": 1.3, "screening": 0.00436, "electrons": "30 σ, 28 π, 8 δ", "spin": 0, "S²": 0.0, "highest_filled_level_eV": -4.6, "dipole_D": 0.83, "starts_tried": 10}, {"distance_Å": 1.4, "screening": 0.003, "electrons": "30 σ, 28 π, 8 δ", "spin": 0, "S²": 0.0, "highest_filled_level_eV": -5.03, "dipole_D": 0.72, "starts_tried": 10}, {"distance_Å": 1.5, "screening": 0.00192, "electrons": "30 σ, 28 π, 8 δ", "spin": 0, "S²": 0.0, "highest_filled_level_eV": -5.45, "dipole_D": 0.74, "starts_tried": 10}, {"distance_Å": 1.6, "screening": 0.00109, "electrons": "30 σ, 28 π, 8 δ", "spin": 0, "S²": 0.0, "highest_filled_level_eV": -5.81, "dipole_D": 0.83, "starts_tried": 9}, {"distance_Å": 1.8, "screening": 8e-06, "electrons": "30 σ, 28 π, 8 δ", "spin": 0, "S²": 0.0, "highest_filled_level_eV": -6.33, "dipole_D": 1.07, "starts_tried": 9}, {"distance_Å": 2.0, "screening": -0.000517, "electrons": "30 σ, 28 π, 8 δ", "spin": 0, "S²": 0.0, "highest_filled_level_eV": -6.65, "dipole_D": 1.28, "starts_tried": 16}, {"distance_Å": 2.2, "screening": -0.000696, "electrons": "30 σ, 28 π, 8 δ", "spin": 0, "S²": 0.0, "highest_filled_level_eV": -6.57, "dipole_D": 1.44, "starts_tried": 16}]}, "convergence_with_the_basis": [{"distance_Å": 0.4, "r²SCAN_eV": {"double_zeta": 2657.9, "triple_zeta": 2633.9, "quadruple_zeta": 2629.4}, "triple_over_quadruple_in_%": 0.2}, {"distance_Å": 0.8, "r²SCAN_eV": {"double_zeta": 312.3, "triple_zeta": 308.8, "quadruple_zeta": 308.4}, "triple_over_quadruple_in_%": 0.1}, {"distance_Å": 1.3, "r²SCAN_eV": {"double_zeta": 37.47, "triple_zeta": 36.98, "quadruple_zeta": 36.87}, "triple_over_quadruple_in_%": 0.3}, {"distance_Å": 1.6, "r²SCAN_eV": {"double_zeta": 7.706, "triple_zeta": 7.507, "quadruple_zeta": 7.468}, "triple_over_quadruple_in_%": 0.5}], "against_VASP": {"about": "How close VASP's PAW files can come. These are other runs than those above: r²SCAN without spin and with Fermi smearing of 0.3 eV, for the pair and its atoms, so that both codes treat spin and occupations alike. The values are free energies. VASP had its PBE-made files, a cubic box of 11 Å and the stated cutoff. Its error is against PySCF with all electrons, and includes those of its frozen cores, its overlapping spheres, its cutoff and its box, and that of PySCF's basis. The box's reached 3.5% in tests with Cs, at 3 eV. VASP's error is given as a percentage only where the all-electron repulsion is over 3 eV. A null is a run that didn't converge or finish, as VASP's may not where its spheres overlap far.", "values": [{"distance_Å": 0.9, "all_electrons_eV": 191.2, "VASP_eV": {"P and Sb at 400 eV": 142.6, "P_h and Sb_sv_GW at 900 eV": 146.7}, "error_in_%": {"P and Sb at 400 eV": -25.4, "P_h and Sb_sv_GW at 900 eV": -23.3}}, {"distance_Å": 1.0, "all_electrons_eV": 123.3, "VASP_eV": {"P and Sb at 400 eV": 107.6, "P_h and Sb_sv_GW at 900 eV": 107.1}, "error_in_%": {"P and Sb at 400 eV": -12.7, "P_h and Sb_sv_GW at 900 eV": -13.1}}, {"distance_Å": 1.1, "all_electrons_eV": 81.33, "VASP_eV": {"P and Sb at 400 eV": 79.25, "P_h and Sb_sv_GW at 900 eV": 77.03}, "error_in_%": {"P and Sb at 400 eV": -2.6, "P_h and Sb_sv_GW at 900 eV": -5.3}}, {"distance_Å": 1.2, "all_electrons_eV": 53.89, "VASP_eV": {"P and Sb at 400 eV": 56.2, "P_h and Sb_sv_GW at 900 eV": 53.28}, "error_in_%": {"P and Sb at 400 eV": 4.3, "P_h and Sb_sv_GW at 900 eV": -1.1}}, {"distance_Å": 1.3, "all_electrons_eV": 35.0, "VASP_eV": {"P and Sb at 400 eV": 37.58, "P_h and Sb_sv_GW at 900 eV": 35.04}, "error_in_%": {"P and Sb at 400 eV": 7.4, "P_h and Sb_sv_GW at 900 eV": 0.1}}, {"distance_Å": 1.4, "all_electrons_eV": 21.64, "VASP_eV": {"P and Sb at 400 eV": 23.33, "P_h and Sb_sv_GW at 900 eV": 21.62}, "error_in_%": {"P and Sb at 400 eV": 7.9, "P_h and Sb_sv_GW at 900 eV": -0.1}}, {"distance_Å": 1.5, "all_electrons_eV": 12.16, "VASP_eV": {"P and Sb at 400 eV": 13.08, "P_h and Sb_sv_GW at 900 eV": 12.09}, "error_in_%": {"P and Sb at 400 eV": 7.6, "P_h and Sb_sv_GW at 900 eV": -0.6}}, {"distance_Å": 1.6, "all_electrons_eV": 5.534, "VASP_eV": {"P and Sb at 400 eV": 6.008, "P_h and Sb_sv_GW at 900 eV": 5.464}, "error_in_%": {"P and Sb at 400 eV": 8.6, "P_h and Sb_sv_GW at 900 eV": -1.3}}, {"distance_Å": 1.8, "all_electrons_eV": -1.923, "VASP_eV": {"P and Sb at 400 eV": -1.804, "P_h and Sb_sv_GW at 900 eV": -1.967}}, {"distance_Å": 2.0, "all_electrons_eV": -4.821, "VASP_eV": {"P and Sb at 400 eV": -4.8, "P_h and Sb_sv_GW at 900 eV": -4.847}}, {"distance_Å": 2.2, "all_electrons_eV": -5.468, "VASP_eV": {"P and Sb at 400 eV": -5.466, "P_h and Sb_sv_GW at 900 eV": -5.484}}]}, "notes_on_the_results": {"doubts": ["At 0.4 Å a coupled-cluster amplitude is over 0.25, so one determinant describes the pair poorly, and MP2 and CCSD(T) are less sure there.", "At 0.4 Å the outermost electron's level is bound by under 1 eV, if at all, so the basis may hold it too tightly."]}, "run_times": ["a free atom's levels in PySCF, in r²SCAN and then Hartree–Fock, to choose its frozen core, 2 runs (1 atoms): 3 to 17 s each on 16 vCPUs (AMD EPYC).", "all-electron runs of a free atom in PySCF: a search of its configurations in r²SCAN, and then LDA, PBE0, ωB97M-V, Hartree–Fock, MP2 and CCSD(T), 2 runs (1 atoms): 10 to 54 s each on 16 vCPUs (AMD EPYC).", "all-electron runs of the pair at each distance in PySCF: a search of its configurations in r²SCAN, and then LDA, PBE0, ωB97M-V, Hartree–Fock, MP2 and CCSD(T) (2 atoms): 2,371 s on 32 vCPUs (AMD EPYC).", "a search of the pair's configurations, in all-electron Hartree–Fock in PySCF (2 atoms): 254 s on 16 vCPUs (AMD EPYC).", "all-electron r²SCAN single points without spin in PySCF, of the pair and its atoms (2 atoms): 65 s on 16 vCPUs (AMD EPYC)."]}